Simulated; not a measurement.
{"formula": "Ba2AuP", "space_group": "R3m", "property": "band gap", "method": {"name": "HSE06, without phonons or spin–orbit coupling, but for the values that name the coupling", "program": "dft", "known_error": "In our tests on 150 semiconductors to which it gave 1 to 4 eV, HSE06 missed the measured gap by 0.3 eV on average, and was up to about 1 eV too narrow in ionic ones."}, "notes": ["HSE06's band edges were sought on its k-mesh, at points where the ground state's bands lie at or near their edges, and where its own levels pointed to a narrower gap. So a place that symmetry doesn't fix is usually taken from those bands, and is only rough.", "The change that spin–orbit coupling makes to the gap is from HSE06 made self-consistent with it.", "Coordinates of k are in the reciprocal axes of the conventional cell."], "values": {"band_gap_eV": 1.22, "gap_type": "indirect", "valence_top_at": "near k = (0.17, 0.17, 1.5)", "conduction_bottom_at": "zone-boundary point k = (0, 0.5, 1)", "least_direct_gap_eV": 1.32, "least_direct_gap_at": "zone-boundary point k = (0, 0.5, 1)", "band_gap_with_spin_orbit_eV": 1.18, "least_direct_gap_with_spin_orbit_eV": 1.27}, "structure": {"cell": {"a": 4.596, "c": 23.549}, "sites": [["Ba", "3a", 0, 0, 0], ["Ba", "3a", 0, 0, 0.1875], ["Au", "3a", 0, 0, 0.4279], ["P", "3a", 0, 0, 0.5932]], "relaxed_in": "r²SCAN+rVV10", "starting_structure": "a calculated one from the Alexandria database"}, "ground_state": {"method": "r²SCAN+rVV10", "program": "dft", "energy_above_hull_meV_per_atom": 102, "band_gap_eV": 0.9, "band_gap_with_spin_orbit_eV": 0.84, "magnetic_order": "none"}, "notes_on_the_results": {"notes": ["The remaining notes are on the crystal's structure and ground state.", "Another structure of this formula, one built by analogy with a form of Ba₂AuAs, in space group Fm-3m, lies 69 meV per atom below the crystal."]}, "run_times": {"this_property": ["HSE06 single point with band energies, 2 runs (4 atoms): 8 s (32 k-points, bands at 1 k-point) and 20 s (108 k-points, bands at 6 k-points) on 16 vCPUs (AMD EPYC).", "HSE06+SOC single point with band energies (4 atoms, 32 k-points, bands at 1 k-point): 32 s on 16 vCPUs (AMD EPYC).", "Together these used 16 vCPU-minutes."]}}